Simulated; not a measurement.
{"formula": "La3YO6", "space_group": "Ia-3", "property": "core-level shift in X-ray photoemission", "of": {"line": "Y 3d", "reference": "yttrium, in space group 194"}, "method": {"name": "r²SCAN without spin–orbit coupling, with a core electron taken out of one atom in a supercell of 40 atoms, and the valence electrons relaxed (ΔSCF). Our own script subtracts the reference crystal's result", "program": "VASP 6.6.1, with our DFT code and pydefect 0.10.1 for a charged supercell's images", "known_error": "In our tests on 16 lines of oxides with a gap, 11 shifts were 0.4 to 1.5 eV above the measured ones, by 1.1 on average, and the others, which were Ti's and those of the narrow-gap Bi₂O₂Se, were up to 0.8 below them."}, "notes": ["The hole leaves the supercell charged. The screening part includes a correction of +0.59 eV for its periodic images, with the electrons' permittivity of 4.0 that our DFT code gives in r²SCAN.", "Counted from the valence band's top, as the known error's measurements of such crystals are too, a shift tells as much of that top as of the atom's charge. Counted from the Fermi level, as most spectra are, the line would lie higher by up to that top's real distance from the conduction band. The top is r²SCAN's, whose error differs between kinds of state, so a small shift between two crystals with unlike tops may be the functional's.", "A positive shift is a higher binding energy than the reference's. The initial-state part is from the level's depth in the ground state, and the screening part is positive where the hole is screened less well than in the reference. Satellites, vibrations and surfaces are left out.", "The level's depth is from the crystal's own cell, and the screening part from two runs of the supercell with the same settings, with the hole and without. There the hole's atom is a species of its own, and the others may have softer PAW files.", "The reference was calculated at its measured structure.", "The remaining notes are on the crystal's structure and ground state.", "The gap in r²SCAN is typically 20 to 30% too narrow, by our tests."], "structure": {"cell": {"a": 11.192}, "sites": [["La", "24d", 0.2815, 0, 0.25], ["Y", "8a", 0, 0, 0], ["O", "48e", 0.0954, 0.1343, 0.6266]], "relaxed_in": "r²SCAN", "starting_structure": "an ordered model of a disordered alloy, made by putting other elements into a structure from the Materials Project or the Crystallography Open Database and relaxing it with the learned potential PET-OMat"}, "values": {"binding_energy_from_the_valence_band_top_eV": 155.1, "binding_energy_shift_eV": -0.7, "initial_state_part_eV": -3.02, "screening_part_eV": 2.32, "counted_from": "the valence band's top", "reference_counted_from": "the Fermi level"}, "ground_state": {"method": "r²SCAN", "program": "our DFT code", "energy_above_hull_meV_per_atom": 23, "magnetic_order": "none"}, "notes_on_the_results": {"notes": ["The remaining notes are on the crystal's structure and ground state.", "Another structure of this formula, one built by analogy in space group R-3, lies 20 meV per atom below the crystal."]}, "run_times": {"this_property": ["Our DFT code, r²SCAN DFPT permittivity and Born charges with their ground state (40 atoms, 3×3×3 k-mesh, further k-points of its own for the field's response): 48 s on 16 vCPUs (AMD EPYC).", "pydefect, image-charge correction: 2 s on 4 vCPUs (Intel Xeon).", "Its runs, timed or not, include those on its reference."]}}